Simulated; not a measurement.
{"formula": "EuNi2", "space_group": "Fd-3m", "property": "orbital make-up of the electronic states", "method": {"name": "r²SCAN, with Löwdin's projections of the states", "program": "our DFT code", "known_error": "In our tests on 61 crystals, our DFT code and VASP agreed within 0.05 eV on a centre and 1 point on a share nine times in ten, but another choice of orbitals often changes a share by 10 to 60% of itself, and typically moves a centre by 0.1 eV, or by 0.3 for an early metal's d and 0.7 for a metal's p."}, "notes": ["Our DFT code projects the states on free atoms' orbitals, made orthogonal by Löwdin's method, and our own script averages over energy, so counts and shares are approximate.", "A shell's centre is the mean energy of the middle 80% of its filled states, over all its element's atoms, and its marks are the means around their 10% and 90% points. Its count includes its share of the bonds, so a formally empty shell has one too.", "Energies are from the Fermi level, and states are counted down to −12 eV, or −17 for Eu 5d. A shell may have gaps between its marks, so its centre is a mean and needn't be a level. Weight in a distant band can pull a mark far out, and the centre too.", "Densities of states are of both spins, and are converged to about 5%, except beside narrow peaks and in dips. Those at the Fermi level are averaged over about 0.1 eV, so beside a steep edge they take in its tail.", "The rest of the states lies in shells that aren't named, such as most elements' outer s, or in no orbital, as between the atoms. Most metals' empty p shells aren't projected on, so their neighbours' counts and shares take in part of that weight.", "The d shell of Eu is wide enough to take in part of the neighbours' states, so its weight in the filled states and at the Fermi level can be too high.", "These states are calculated without spin–orbit coupling, which would split Eu 4f.", "The remaining notes are on the crystal's structure and ground state.", "r²SCAN puts Eu's filled 4f levels too high, which narrows the gap of a compound of divalent Eu or closes it, and its volume can be 5% too small.", "r²SCAN can choose the wrong magnetic order in a metal."], "structure": {"origin_choice": 2, "cell": {"a": 7.216}, "sites": [["Eu", "8a", 0.125, 0.125, 0.125], ["Ni", "16d", 0.5, 0.5, 0.5]], "relaxed_in": "r²SCAN", "starting_structure": "a calculated one from the Open Quantum Materials Database"}, "values": {"filled_shells": {"Eu 5d": {"electrons_per_atom": 2.1, "centre_eV": -2.65, "lower_mark_eV": -4.6, "upper_mark_eV": -0.9}, "Eu 4f": {"electrons_per_atom": 6.8, "centre_eV": -0.39, "lower_mark_eV": -0.9, "upper_mark_eV": -0.2}, "Ni 3d": {"electrons_per_atom": 8.8, "centre_eV": -1.81, "lower_mark_eV": -3.0, "upper_mark_eV": -0.7}}, "states_at_the_fermi_level_per_eV_per_atom": 1.25, "mean_states_per_eV_per_atom_in_ranges_from_the_fermi_level": {"−1.5 to 0 eV": 3.12, "−0.3 to 0 eV": 3.57, "0 to 0.3 eV": 0.89, "0 to 1.5 eV": 0.62}, "shares_at_the_fermi_level_percent": {"Ni 3d": 49, "Eu 4f": 27, "Eu 5d": 11, "the rest": 14}, "states_at_the_fermi_level_per_eV_per_atom_of_its_element": {"Eu 5d": 0.39, "Eu 4f": 1.01, "Ni 3d": 0.92}}, "ground_state": {"method": "r²SCAN", "program": "our DFT code", "energy_above_hull_meV_per_atom": 0, "magnetic_order": "ferrimagnetic"}, "notes_on_the_results": {"notes": ["Within 1.5 eV of the Fermi level the density of states, per eV and atom and averaged over about 0.1 eV, is highest (5.84) at −0.30 eV. It stays above half of that from −0.68 to −0.12 eV. Within 1.5 eV of the Fermi level it is lowest (0.29) at +0.55 eV."]}, "run_times": {"this_property": ["Our DFT code, r²SCAN single point with density of states (6 atoms, 9×9×9 k-mesh, 16×16×16 k-mesh for the density of states, spin-polarised): 82 s on 4 vCPUs (Intel Xeon)."]}}